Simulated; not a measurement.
{"formula": "TaCl5", "space_group": "C2/m", "property": "orbital make-up of the electronic states", "method": {"name": "r²SCAN+rVV10, with Löwdin's projections of the states", "program": "our DFT code", "known_error": "In our tests on 61 crystals, our DFT code and VASP agreed within 0.05 eV on a centre and 1 point on a share nine times in ten, but another choice of orbitals often changes a share by 10 to 60% of itself, and typically moves a centre by 0.1 eV, or by 0.3 for an early metal's d and 0.7 for a metal's p."}, "notes": ["Our DFT code projects the states on free atoms' orbitals, made orthogonal by Löwdin's method, and our own script averages over energy, so counts and shares are approximate.", "A shell's centre is the mean energy of the middle 80% of its filled states, over all its element's atoms, and its marks are the means around their 10% and 90% points. Its count includes its share of the bonds, so a formally empty shell has one too.", "Energies are from the valence-band top, and states are counted down to −17 eV. A shell may have gaps between its marks, so its centre is a mean and needn't be a level. Weight in a distant band can pull a mark far out, and the centre too.", "The shares of the highest filled and the lowest empty state are means over any states that are degenerate with them. Those within 0.3 eV can differ, since a flatter band nearby can outweigh that state.", "The rest of the states lies in shells that aren't named, such as most elements' outer s, or in no orbital, as between the atoms. Most metals' empty p shells aren't projected on, so their neighbours' counts and shares take in part of that weight.", "These states are calculated without spin–orbit coupling, which would split Ta 5d.", "The remaining notes are on the crystal's structure and ground state.", "In a crystal of molecules, the gap in r²SCAN+rVV10 was typically 35 to 45% narrower than by G₀W₀ in our tests."], "structure": {"cell": {"a": 18.263, "b": 17.723, "c": 5.802, "beta": 90.51}, "sites": [["Ta", "4g", 0, 0.1108, 0], ["Ta", "8j", 0.1668, 0.3891, 0.4843], ["Cl", "4i", 0.0521, 0, 0.228], ["Cl", "4i", 0.2812, 0, 0.7406], ["Cl", "4i", 0.3854, 0, 0.2913], ["Cl", "8j", 0.0559, 0.1922, 0.2443], ["Cl", "8j", 0.0647, 0.4019, 0.2489], ["Cl", "8j", 0.1021, 0.0979, 0.7707], ["Cl", "8j", 0.1109, 0.308, 0.7269], ["Cl", "8j", 0.2226, 0.3079, 0.2422], ["Cl", "8j", 0.2311, 0.0979, 0.2809]], "relaxed_in": "r²SCAN+rVV10", "starting_structure": "a measured one from the Crystallography Open Database"}, "values": {"filled_shells": {"Ta 5d": {"electrons_per_atom": 3.3, "centre_eV": null, "lower_mark_eV": null, "upper_mark_eV": -1.9}, "Cl 3p": {"electrons_per_atom": 5.3, "centre_eV": -1.81, "lower_mark_eV": -3.7, "upper_mark_eV": -0.3}}, "shares_within_0.3_eV_of_the_valence_band_top_percent": {"Cl 3p": 99, "Ta 5d": 1}, "shares_within_0.3_eV_of_the_conduction_band_bottom_percent": {"Ta 5d": 69, "Cl 3p": 27, "the rest": 4}, "shares_of_the_highest_filled_state_percent": {"Cl 3p": 99, "Ta 5d": 1}, "shares_of_the_lowest_empty_state_percent": {"Ta 5d": 72, "Cl 3p": 22, "the rest": 5}}, "ground_state": {"method": "r²SCAN+rVV10", "program": "our DFT code", "energy_above_hull_meV_per_atom": 0, "magnetic_order": "none"}, "notes_on_the_results": {"notes": ["Part of Ta 5d lies far down, among the s bands, which pull its lower mark down to −12.0 eV, and can pull its centre too, which comes out at −3.74 eV, so neither is given as a value."]}, "run_times": {"this_property": ["Our DFT code, r²SCAN+rVV10 single point with density of states (36 atoms, 45 k-points, 250-point k-mesh for the density of states): 3.4 min on 16 vCPUs (Intel Xeon)."]}}